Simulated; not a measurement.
{"formula": "AgPS3", "space_group": "P4_2/mnm", "property": "effective masses", "method": {"name": "r²SCAN+rVV10 without spin–orbit coupling or phonons, as the bare bands' conductivity masses, averaged over each edge's carriers at 300 K", "program": "The DFT code and BoltzTraP2 26.3.1"}, "notes": ["A carrier's mass is the harmonic mean over directions.", "The distance to the next band is the least at one k-point, among the states within 0.1 eV of the edge.", "Coordinates of k are in the reciprocal axes of the conventional cell.", "The remaining notes are on the crystal's structure and ground state.", "r²SCAN+rVV10 puts Cu's and Ag's filled d levels too high, so such a compound's gap is typically 0.6 to 1.1 eV too narrow, and can close."], "caution": "Some of these results are doubtful; see the notes after them.", "structure": {"cell": {"a": 5.345, "c": 16.301}, "sites": [["Ag", "4d", 0, 0.5, 0.25], ["P", "4e", 0, 0, 0.0878], ["S", "4f", 0.2074, 0.2074, 0], ["S", "8j", 0.2678, 0.2678, 0.3526]], "relaxed_in": "r²SCAN+rVV10", "starting_structure": "a guess, made by putting other elements into another crystal's structure, and relaxing or resizing it with learned potentials"}, "values": {"electron_mass_mₑ": 3.2, "electron_masses_by_direction_mₑ": {"in the ab plane": 3.8, "along c": 2.5}, "electron_density_of_states_mass_mₑ": 3.4, "effective_density_of_conduction_states_at_300_K_per_cm3": 1.5e+20, "conduction_bottom_at": "Γ", "distance_to_the_next_conduction_band_eV": 0.0, "hole_mass_mₑ": 2.4, "hole_masses_by_direction_mₑ": {"in the ab plane": 1.8, "along c": 9.2}, "hole_density_of_states_mass_mₑ": 5.1, "effective_density_of_valence_states_at_300_K_per_cm3": 2.9e+20, "valence_top_at": "near k = (0.42, 0.42, 0)", "distance_to_the_next_valence_band_eV": 0.0}, "ground_state": {"method": "r²SCAN+rVV10", "program": "dft", "energy_above_hull_meV_per_atom": 21, "magnetic_order": "none"}, "notes_on_the_results": {"notes": ["The remaining notes are on the crystal's structure and ground state.", "The crystal lies 21 meV per atom above another structure of this formula, a measured one (COD 2105351) in space group C2/m."], "on_the_method": {"known_error": "We have no test on bands as narrow as its electrons', whose masses depend strongly on the functional, and whose real carriers often hop as small polarons, while in our tests the holes' masses of nine semiconductors were 13% off HSE06's."}}, "run_times": {"this_property": ["r²SCAN+rVV10 single point with band energies, 6 runs (20 atoms, 18 k-points): from 9 s (bands at 57 k-points) to 49 s (bands at 320 k-points) on 16 vCPUs (AMD EPYC), summing to 2.6 min.", "r²SCAN+rVV10 single point with band energies (20 atoms, 18 k-points, bands at 1 k-point): 8 s on 4 vCPUs (AMD EPYC).", "BoltzTraP2, band interpolation and Boltzmann transport (20 atoms, 10 bands, 358 irreducible k-points): 11 s on 4 vCPUs (AMD EPYC).", "Together these used 43 vCPU-minutes."]}}